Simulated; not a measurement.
{"formula": "PdAuF6", "space_group": "P-1", "property": "refractive index and optical absorption", "method": {"name": "r²SCAN by independent particles, moved to HSE06's gap, without excitons, local fields, phonons or spin–orbit coupling", "program": "dft", "known_error": "We have no test on magnets, and in our tests on 54 other crystals with direct gaps over 1.2 eV, it missed the refractive index measured below the gap by 3% on average."}, "notes": ["Spin–orbit coupling, which is left out, may change the gap and this spectrum.", "The onsets share the error of HSE06's gap. We have no test on such magnets, and in our tests on 44 magnetic insulators of 3d metals HSE06 missed the measured gap by 0.7 eV on average.", "The remaining notes are on the crystal's structure and ground state.", "With spin–orbit coupling a gap in r²SCAN is usually too narrow, so it needn't be nearer the real one than the gap without.", "r²SCAN can choose the wrong magnetic order, or give one to a crystal that really has none."], "caution": "Some of these results are doubtful; see the notes after them.", "values": {"refractive_index_at_long_wavelengths": 2.28, "electronic_permittivity": 5.22, "refractive_index_at_589_nm": 2.93, "refractive_index_at_589_nm_by_polarisation": {"at 24° from a": 2.33, "at 43° from b": 2.71, "at 40° from c": 3.62}, "birefringence_at_long_wavelengths": 0.474, "birefringence_at_589_nm": 1.29, "abbe_number": null, "onset_of_direct_absorption_at_1_per_μm_eV": 2.23, "onset_above_band_gap_eV": 0.52, "onset_of_direct_absorption_at_10_per_μm_eV": 2.35, "direct_absorption_at_589_nm_per_μm": 0, "efficiency_of_an_ideal_solar_cell_0.5_μm_thick_by_direct_absorption_percent": 13.0}, "structure": {"cell": {"a": 4.916, "b": 5.009, "c": 5.384, "alpha": 92.28, "beta": 109.15, "gamma": 116.63}, "sites": [["Pd", "1a", 0, 0, 0], ["Au", "1g", 0, 0.5, 0.5], ["F", "2i", 0.1441, 0.7547, 0.2236], ["F", "2i", 0.1897, 0.9282, 0.757], ["F", "2i", 0.4044, 0.3558, 0.2225]], "relaxed_in": "r²SCAN", "starting_structure": "a calculated one from the Open Quantum Materials Database"}, "ground_state": {"method": "r²SCAN", "program": "dft", "energy_above_hull_meV_per_atom": 53, "magnetic_order": "antiferromagnetic", "kind_of_order_is_decided_in_this_method": false}, "notes_on_the_results": {"notes": ["Every transition is moved up by 1.30 eV, which makes the least direct gap 2.12 eV, as in HSE06. The band gap in HSE06 is 1.71 eV, and without phonons nothing is absorbed between the two.", "The transition across r²SCAN's least direct gap is forbidden or nearly so: its Kane energy 2|p|²/m is under 0.01 eV. No transition at that point up to 3.0 eV higher has a mean Kane energy of 1 eV.", "Some polarisation reaches 1 per μm at 2.20 eV, and at 2.31 eV all of them do, a spread of 0.11 eV. The first polarisation lies at 30° from a and the last at 43° from b, 82° apart.", "Up to 9 eV, the mean ε₂, smoothed by 0.1 eV, has peaks of 9.8 at 2.5 eV, 6.4 at 3.5 eV, 2.5 at 5.8 eV and 4.1 at 7.1 eV.", "The mean index doesn't rise from 656 nm to 486, where it is 2.67 and 2.03, so it has no Abbe number.", "Sunlight (AM1.5G) offers 22.1 mA/cm² above the band gap of 1.71 eV, of which a film 500 nm thick on a mirror, with no reflection at its front, absorbs 10.2 by direct transitions. With only the radiative loss of a perfect absorber with that gap, a film's efficiency would be 13.0%. With so indirect a gap a real film also absorbs with a phonon's help, as silicon does, and could be far more efficient. That is as uncertain as the absorption near the edge.", "The shift exceeds the gap that it corrects, so the strength of the absorption near the edge is uncertain. Where that absorption is strong, the index is uncertain too, even at long wavelengths. In a magnet one shift for all transitions is crude, and those within an ion's own shell, which colour many such crystals, are missing. Local fields would lower the index and the absorption most for light polarised perpendicular to its layers. In our tests on four layered semiconductors, that index less the one within the layers was 0.2 to 0.6 too high, so a large birefringence may be half the real one, and a small one many times too small or of the wrong sign. If p, d or f levels of Au form a band edge, spin–orbit coupling mixes them, which can brighten a weak or forbidden transition, though not one that parity forbids, and can shrink the spread between polarisations.", "The remaining notes are on the crystal's structure and ground state.", "The crystal's relaxation began in space group R-3 with 8 atoms in the primitive cell, and didn't keep that symmetry.", "Against the structure on which the magnetic orders were first compared, the lowest one's relaxation strains the crystal by up to 9.4% and shifts atoms by up to 0.27 Å.", "Without a U, the gap in r²SCAN of a compound with moments on an open d shell can be several times too narrow."]}, "run_times": {"this_property": ["HSE06 single point with band energies (16 atoms, 36 k-points, bands at 6 k-points, spin-polarised): 36 s on 16 vCPUs (AMD EPYC).", "r²SCAN single point with independent-particle optics (16 atoms, 400 k-points, 137 bands, k·p interpolation between the k-points, spin-polarised): 2.2 min on 16 vCPUs (AMD EPYC).", "r²SCAN single point with independent-particle optics (16 atoms, 400 k-points, 1 k-point for the optics, 31 empty bands, spin-polarised): 55 s on 16 vCPUs (AMD EPYC).", "Together these used 60 vCPU-minutes."]}}